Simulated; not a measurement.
{"formula": "Cr3RuRh6", "space_group": "P2_1/m", "property": "Bader charges", "method": {"name": "r²SCAN, with Bader's analysis of the density", "program": "our DFT code", "known_error": "In our tests on over 100 crystals, our DFT code's and VASP's mean charges of an element differed by 0.01 e in the median, and by about 0.3 e at most, in perchlorates, where our DFT code's match a calculation with all the electrons."}, "notes": ["Sites are numbered by element in the order of the structure's list, and are given only where an element's atoms differ by 0.05 e or more.", "A Bader charge is not an oxidation state: in a salt it's usually smaller, and in an alloy it also counts how the atoms share the space.", "Our own script averages the atoms' charges, and gives any maximum of the density on a bond between two like atoms of a non-metal or metalloid to those atoms.", "Electrons between the atoms, as in an electride, count as an atom's unless the density has a maximum there.", "The remaining notes are on the crystal's structure and ground state.", "r²SCAN puts the magnetic metals Cr, Fe and Co too low in energy beside many of their compounds, so one that has been made can seem unstable, most of all where that element is among its competing phases.", "r²SCAN can give a metal moments that are too large, or that the real one lacks, and can choose the wrong order."], "values": {"mean_charges_e": {"Cr": 0.89, "Ru": 0.02, "Rh": -0.45}, "charges_of_unlike_sites_e": {"Cr1": 0.85, "Cr2": 0.94, "Cr3": 0.89, "Rh1": -0.44, "Rh2": -0.44, "Rh3": -0.49, "Rh4": -0.33, "Rh5": -0.38, "Rh6": -0.63}, "mean_basin_volumes_Å3": {"Cr": 10.0, "Ru": 14.0, "Rh": 15.2}}, "structure": {"cell": {"a": 7.138, "b": 4.296, "c": 9.344, "beta": 109.19}, "sites": [["Cr", "2e", 0.0941, 0.25, 0.2313], ["Cr", "2e", 0.2985, 0.25, 0.032], ["Cr", "2e", 0.696, 0.25, 0.6304], ["Ru", "2e", 0.9009, 0.25, 0.4341], ["Rh", "2e", 0.0968, 0.25, 0.7324], ["Rh", "2e", 0.2982, 0.25, 0.5321], ["Rh", "2e", 0.4958, 0.25, 0.3314], ["Rh", "2e", 0.5026, 0.25, 0.8345], ["Rh", "2e", 0.7009, 0.25, 0.1338], ["Rh", "2e", 0.8987, 0.25, 0.9332]], "relaxed_in": "r²SCAN", "starting_structure": "a calculated one from the Alexandria database"}, "ground_state": {"method": "r²SCAN", "program": "our DFT code", "energy_above_hull_meV_per_atom": 27, "magnetic_order": "antiferromagnetic"}, "run_times": {"this_property": ["Our DFT code, r²SCAN single point with Bader charges (40 atoms, 180 k-points, spin-polarised): 5.7 min on 16 vCPUs (Intel Xeon)."]}}